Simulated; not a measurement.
{"formula": "Li2SrTa2O7", "space_group": "I4/mmm", "property": "Seebeck coefficient against doping and temperature", "of": {"carriers": "holes"}, "method": {"name": "Boltzmann equation at a constant relaxation time, on r²SCAN's bands with spin–orbit coupling", "program": "The DFT code and BoltzTraP2 26.3.1", "known_error": "In our only tests with gaps over 1 eV in r²SCAN, on three oxides and TiCoSb, whose gaps reach 2.2 eV, it fell short of all 14 measured coefficients, typically by a third. Our checks add no k-points between the lines that a note describes, so a value can occasionally be off by several times what they show, above all where many bands cross near an edge, as in a supercell."}, "notes": ["Each mass is that of one parabolic band with as many holes and the same conductivity or Seebeck coefficient.", "The values without an axis are for grains of all orientations side by side.", "While one sign of carrier conducts, the coefficient depends on how the relaxation time changes with energy, and not on its length. The second set of values has scattering in proportion to the density of states, which in doped crystals missed measurements by more, nearly always falling short, and sometimes had the wrong sign.", "Doping only moves the Fermi level in the static crystal's bands, which is crude at 10²¹ per cm³. Phonon drag and polarons are left out, and whether the crystal can be so doped or so heated isn't calculated.", "The remaining notes are on the crystal's structure and ground state.", "The gap in r²SCAN is typically 20 to 30% too narrow, by our tests."], "caution": "Some of these results are doubtful; see the notes after them.", "values": {"net_doping_per_cm3": [1e+18, 1e+19, 1e+20, 1e+21], "seebeck_coefficient_microvolt_per_K": {"300 K": [661, 463, 274, 136], "600 K": [788, 590, 394, 211], "900 K": [841, 643, 445, 252]}, "seebeck_coefficient_with_scattering_by_density_of_states_microvolt_per_K": {"300 K": [575, 377, 187, 64], "600 K": [714, 517, 323, 166], "900 K": [796, 598, 402, 222]}, "seebeck_coefficient_by_axis_microvolt_per_K": {"a": {"300 K": [673, 475, 286, 144], "600 K": [799, 600, 404, 218], "900 K": [848, 649, 451, 257]}, "c": {"300 K": [null, null, 224, 83], "600 K": [717, 519, 322, 141], "900 K": [778, 580, 382, 195]}}, "conductivity_over_relaxation_time_1e18_per_ohm_m_s": {"300 K": [0.011, 0.11, 1.0, 8.3], "600 K": [0.0084, 0.084, 0.84, 7.9], "900 K": [0.0078, 0.078, 0.78, 7.6]}, "conductivity_over_relaxation_time_by_axis_1e18_per_ohm_m_s": {"a": {"300 K": [0.013, 0.13, 1.2, 11], "600 K": [0.011, 0.11, 1.1, 11], "900 K": [0.011, 0.11, 1.1, 11]}, "c": {"300 K": [null, null, 0.61, 3.3], "600 K": [0.0032, 0.032, 0.31, 2.3], "900 K": [0.0022, 0.022, 0.21, 1.8]}}, "fermi_level_below_the_valence_band_top_eV": {"300 K": [-0.13, -0.07, -0.01, 0.08], "600 K": [-0.34, -0.22, -0.1, 0.04], "900 K": [-0.56, -0.38, -0.2, -0.01]}, "conductivity_mass_in_electron_masses": {"300 K": [2.6, 2.6, 2.7, 3.4], "600 K": [3.3, 3.3, 3.4, 3.6], "900 K": [3.6, 3.6, 3.6, 3.7]}, "seebeck_mass_in_electron_masses": {"300 K": [3.7, 3.7, 3.8, 5.3], "600 K": [4.9, 4.9, 5.0, 5.3], "900 K": [4.9, 4.9, 4.9, 5.0]}, "highest_power_factor_over_relaxation_time_1e10_W_per_m_K2_s": {"300 K": 15, "600 K": 35, "900 K": 48}, "doping_at_that_power_factor_per_cm3": {"300 K": 1e+21, "600 K": 1e+21, "900 K": 1e+21}, "seebeck_coefficient_at_that_power_factor_microvolt_per_K": {"300 K": 136, "600 K": 211, "900 K": 252}, "gap_of_these_bands_eV": 2.7}, "structure": {"cell": {"a": 3.948, "c": 18.17}, "sites": [["Li", "4d", 0, 0.5, 0.25], ["Sr", "2a", 0, 0, 0], ["Ta", "4e", 0, 0, 0.3846], ["O", "2b", 0, 0, 0.5], ["O", "4e", 0, 0, 0.2816], ["O", "8g", 0, 0.5, 0.1047]], "relaxed_in": "r²SCAN", "starting_structure": "a calculated one from the Materials Project"}, "ground_state": {"method": "r²SCAN", "program": "dft", "energy_above_hull_meV_per_atom": 0, "magnetic_order": "none"}, "notes_on_the_results": {"notes": ["The bands have a gap of 2.70 eV, against a gap of 2.71 eV without spin–orbit coupling.", "Within 0.3 eV of their top, the valence bands have maxima at the zone-boundary point k = (0.5, 0.5, 0) (2 valleys), at the zone-boundary point k = (0.5, 0.5, 0.5) (2 valleys, 0.06 eV lower) and at the zone-boundary point k = (0.5, 0.5, 0.5) (one valley, 0.26 eV lower). Here k is in the reciprocal axes of the conventional cell. Valleys with a barrier of under 15 meV between them count as one. Where two bands cross, the interpolation can make the crossing look like a valley.", "The sums count the calculated bands' states within 1.2 eV of the band edges, with BoltzTraP2's limit on the Fermi function's argument (fd._FD_XMAX) set to 60. For the second set, our script finds the mean squared velocity at each energy in bins of 0.005 meV, on up to eight randomly shifted k-meshes.", "BoltzTraP2 interpolated the bands from 603 k-points that symmetry leaves distinct, and misses further points near the edges by about 1 meV. The crystal's lattice planes lie up to 9.1 Å apart, so each k-point near a band edge was put on a line of 16 across the zone, at right angles to those planes. As a check, the sums were repeated with lines of half as many, and with a Fourier series that is smoother from one line to the next, each time with other random shifts. That changes the given tables of Seebeck coefficients and conductivities by 5% or less, with a coefficient's size taken as at least 86 μV/K and at most 500. Any that it changes by over 5%, or doesn't give, is null, as is an axis's coefficient wherever its conductivity is. So is any mass or power factor that rests on one, or itself changes by over 10%, or whose best doping isn't settled.", "The highest power factor is sought among the dopings of 10¹⁷ to 10²¹ per cm³ that give the coefficient the carriers' own sign, and leave the Fermi level within 0.5 eV of the gap. At 300, 600 and 900 K it is still rising at one of those limits."]}, "run_times": {"this_property": ["r²SCAN+SOC single point with band energies, 3 runs (12 atoms, 64 k-points): from 7 s (bands at 35 k-points) to 31 s (bands at 145 k-points) on 16 vCPUs (Intel Xeon), summing to 48 s.", "r²SCAN+SOC single point with band energies, 2 runs (12 atoms, 64 k-points, bands at 214 k-points): 2.5 to 3.2 min each on 4 vCPUs (Intel Xeon).", "BoltzTraP2, band interpolation and Boltzmann transport, 3 runs (12 atoms, 9 bands): from 13 s to 20 s (both of those: 603 irreducible k-points) on 4 vCPUs (AMD EPYC), summing to 49 s.", "BoltzTraP2, band interpolation and search for valleys (12 atoms, 9 bands, 181 irreducible k-points): 3 s on 4 vCPUs (AMD EPYC).", "Together these used 39 vCPU-minutes."]}}